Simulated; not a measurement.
{"formula": "TlMgUBr6", "space_group": "P-31c", "property": "refractive index and optical absorption", "method": {"name": "r²SCAN+U by independent particles, moved to HSE06's gap, without excitons, local fields, phonons or spin–orbit coupling", "program": "dft", "known_error": "We have no test on magnets, and in our tests on 54 other crystals with direct gaps over 1.2 eV, it missed the refractive index measured below the gap by 3% on average."}, "notes": ["In a magnet one shift for all transitions is crude, and those within an ion's own shell, which colour many such crystals, are missing. With Tl and uranium, spin–orbit coupling could lower the edge by anything from almost nothing to about 1.2 eV, and no value from this spectrum is corrected for that. If p, d or f levels of Tl and uranium form a band edge, spin–orbit coupling mixes them, which can brighten a weak or forbidden transition, though not one that parity forbids. r²SCAN+U misplaces the f levels of uranium, so the transitions from or to them are unreliable.", "Spin–orbit coupling, which is left out, splits a partly filled f shell, and may change the gap and this spectrum markedly.", "The onsets share the error of HSE06's gap. We have no test on such magnets, and in our tests on four magnetic dioxides of actinides HSE06 missed the measured gap by 0.3 eV on average.", "The remaining notes are on the crystal's structure and ground state.", "The ground state's moments on uranium are the spins alone, without the orbital moments that spin–orbit coupling brings. The real moments on uranium, and their order, may be quite different, or they may vanish.", "In our tests on UO₂, CeO₂ and CeF₃, the gap in r²SCAN+U was about 1 to 3 eV too narrow (against the measured gaps in Chen and Kaltsoyannis, J. Phys. Chem. C 126, 11426, 2022; Lukens et al., Chemical Science, 2023; and Itoh et al., Journal of Luminescence, 2009).", "With spin–orbit coupling a gap in r²SCAN+U is usually too narrow, so it needn't be nearer the real one than the gap without.", "r²SCAN+U can choose the wrong magnetic order, or give one to a crystal that really has none."], "caution": "The crystal's structure or ground state is in some doubt; see the notes after the results.", "values": {"refractive_index_at_long_wavelengths": 1.87, "electronic_permittivity": 3.5, "refractive_index_at_589_nm": 1.94, "refractive_index_at_589_nm_by_polarisation": {"across c": 1.94, "along c": 1.92}, "birefringence_at_long_wavelengths": 0.02, "birefringence_at_589_nm": 0.024, "abbe_number": 15, "onset_of_direct_absorption_at_1_per_μm_eV": 3.0, "onset_above_band_gap_eV": 0.09, "onset_of_direct_absorption_at_10_per_μm_eV": 3.29, "direct_absorption_at_589_nm_per_μm": 0, "efficiency_of_an_ideal_solar_cell_0.5_μm_thick_by_direct_absorption_percent": 4.5}, "structure": {"cell": {"a": 7.302, "c": 14.208}, "sites": [["Tl", "2b", 0, 0, 0], ["Mg", "2c", "1/3", "2/3", 0.25], ["U", "2d", "2/3", "1/3", 0.25], ["Br", "12i", 0.0241, 0.3803, 0.1379]], "relaxed_in": "r²SCAN+U (U = 1 eV on uranium)", "starting_structure": "a calculated one from the Alexandria database"}, "ground_state": {"method": "r²SCAN+U", "program": "dft", "energy_above_hull_meV_per_atom": 43, "magnetic_order": "ferromagnetic", "kind_of_order_is_decided_in_this_method": false}, "notes_on_the_results": {"notes": ["Every transition is moved up by 0.54 eV, which makes the least direct gap 2.93 eV, as in HSE06. That is also its band gap, to within 0.02 eV.", "The transition across r²SCAN+U's least direct gap, at Γ, is weak: its Kane energy 2|p|²/m is 0.17 eV, as a mean over polarisations (0.26 across c and 0.00 along c). That is summed over the 5 transitions within about 0.03 eV of the lowest. The first transition at that point whose mean Kane energy is 1 eV or more lies 2.08 eV higher.", "The polarisations' onsets lie close together: their spread, from where one reaches 1 per μm to where all do, is 0.02 eV.", "Up to 10 eV, the mean ε₂, smoothed by 0.1 eV, has peaks of 1.1 at 3.4 eV and 5.5 at 6.5 eV.", "Sunlight (AM1.5G) offers 2.4 mA/cm² above the band gap of 2.91 eV, of which a film 500 nm thick on a mirror, with no reflection at its front, absorbs 1.9. With only the radiative loss of a perfect absorber with that gap, a film's efficiency would be 4.5%.", "The remaining notes are on the crystal's structure and ground state.", "The magnetic order is undecided, since the lowest states are too close to rank with confidence. The spins lie 7.3 Å or more apart and hardly couple, so they would be paramagnetic at all but the lowest temperatures.", "The gap depends on the order: in r²SCAN+U and on the same k-points, another state, with opposed spins and no net moment, has a gap that is 0.09 eV wider."]}, "run_times": {"this_property": ["HSE06 single point with band energies (18 atoms, 12 k-points, bands at 3 k-points, spin-polarised): 5.1 min on 16 vCPUs (Intel Xeon).", "HSE06 single point with band energies (18 atoms, 12 k-points, bands at 3 k-points, spin-polarised): 3.9 min on 32 vCPUs (Intel Xeon).", "PBEsol+U single point, 7 runs (18 atoms, 4 k-points, spin-polarised): 12 s to 5.2 min each on 4 vCPUs (Intel Xeon), summing to 17 min.", "PBEsol+U search for the lowest filling of the orbitals (18 atoms, 4 k-points, spin-polarised, light settings): 6.1 min on 4 vCPUs (Intel Xeon).", "r²SCAN+U single point with independent-particle optics, 2 runs (18 atoms, 75 k-points, spin-polarised): 45 s (1 k-point for the optics, 62 empty bands) and 12 min (135 empty bands, k·p interpolation between the k-points) on 16 vCPUs (Intel Xeon).", "Together these used 8.2 vCPU-hours."]}}